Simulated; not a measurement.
{"formula": "Na4MnN3", "space_group": "C2/c", "property": "electric field gradients and quadrupole couplings", "method": {"name": "r²SCAN", "program": "dft", "known_error": "In our tests on 74 crystals, 83 quadrupole couplings of various elements lay typically 10% from the measured ones, and within 25% four times in five, though small ones can be far off."}, "notes": ["The gradients are for atoms at rest. Vzz is the tensor's principal value of largest size. A coupling is the size of eQVzz/h, for the isotope's tabulated quadrupole moment Q (Stone, IAEA, INDC(NDS)-0833, 2021). A site's number counts its element's sites in the structure's order.", "The remaining notes are on the crystal's structure and ground state.", "The gap in r²SCAN is typically 20 to 30% too narrow, by our tests."], "values": {"sites": {"Na1": {"Vzz_1e21_V_per_m2": 0.82, "asymmetry": 0.78, "Vzz_axis": "at 64° to its shortest bond (to N)", "isotope": "23Na", "quadrupole_coupling_size_MHz": 2.06, "highest_NQR_line_MHz": 1.13}, "Na2": {"Vzz_1e21_V_per_m2": 1.32, "asymmetry": 0.43, "Vzz_axis": "at 87° to its shortest bond (to N)", "isotope": "23Na", "quadrupole_coupling_size_MHz": 3.32, "highest_NQR_line_MHz": 1.71}, "Mn": {"Vzz_1e21_V_per_m2": 9.75, "asymmetry": 0.22, "isotope": "55Mn", "quadrupole_coupling_size_MHz": 77.8, "highest_NQR_line_MHz": 23.1}, "N1": {"Vzz_1e21_V_per_m2": 7.48, "asymmetry": 0.1, "isotope": "14N", "quadrupole_coupling_size_MHz": 3.7, "highest_NQR_line_MHz": 2.86}, "N2": {"Vzz_1e21_V_per_m2": 6.38, "asymmetry": 0.11, "isotope": "14N", "quadrupole_coupling_size_MHz": 3.15, "highest_NQR_line_MHz": 2.45}}}, "structure": {"cell": {"a": 10.244, "b": 6.154, "c": 8.563, "beta": 117.35}, "sites": [["Na", "8f", 0.0907, 0.1794, 0.4621], ["Na", "8f", 0.2276, 0.3576, 0.1345], ["Mn", "4e", 0, 0.6178, 0.25], ["N", "4e", 0, 0.8873, 0.25], ["N", "8f", 0.16, 0.487, 0.3435]], "relaxed_in": "r²SCAN", "starting_structure": "a guess, made by putting other elements into another crystal's structure, and relaxing or resizing it with learned potentials"}, "ground_state": {"method": "r²SCAN", "program": "dft", "energy_above_hull_meV_per_atom": 0, "magnetic_order": "none"}, "notes_on_the_results": {"notes": ["The remaining notes are on the crystal's structure and ground state.", "The crystal's relaxation began in space group Cc with 16 atoms in the primitive cell, and ended within 0.03 Å of the higher symmetry of space group C2/c."]}, "run_times": {"this_property": ["r²SCAN single point with electric field gradients (16 atoms, 189 k-points): 10 s on 16 vCPUs (AMD EPYC)."]}}